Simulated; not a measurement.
{"title": "Dissociative adsorption, on bare cubic TaN(100), distorted: SiMe₃(NMe₂) dissociates at its bond to NMe₂", "sort": "dissociative adsorption", "process": "Steps of this sort occur in an inhibitor's adsorption for area-selective deposition. These molecules and this surface are one of many combinations that were calculated for comparison, and need not be a working process.", "equation": "SiMe₃(NMe₂) → SiMe₃* + NMe₂*", "notation": "A star marks what is bound to the surface. Me is methyl and NMe₂ is dimethylamido.", "surface": "bare cubic TaN(100), distorted", "molecules": ["SiMe₃(NMe₂), (dimethylamino)trimethylsilane (DMATMS)"], "series": [{"series": "on several surfaces: SiMe₃(NMe₂) dissociates at its bond to NMe₂", "what_changes": "the surface", "here": "bare cubic TaN(100), distorted"}, {"series": "on bare cubic TaN(100), distorted: a precursor of Si dissociates at its bond to NMe₂", "what_changes": "the rest of the precursor", "here": "SiMe₃(NMe₂)"}], "method": {"slab": "The slab was cut from the bulk crystal, with 3 atomic layers. The lowest is held at the bulk's places. The best arrangements from annealing with the learned potential PET-MAD-S were at most 0.01 eV lower in DFT. The cell has r²SCAN+rVV10's own lattice constants. Real cubic TaN has vacancies. This perfect, thin slab distorts, which lifts one top N in four and lowers the energy by about 0.17 eV for each top Ta. That pattern is this cell's, not a measured one, and an adsorbate can change it. For this record DFT relaxed all but the 32 held atoms of the slab's 96 (Ta₄₈N₄₈), in a periodic cell of 12.41 by 12.41 Å at 90° (1.54 nm²) that is 22.5 Å high.", "dft": "Plane-wave PAW DFT in our DFT code, with a cutoff of 510 eV (around which the plane waves fade out), a 3×3 mesh of k-points centred on Γ, Gaussian smearing of 0.2 eV and a dipole correction. Each gas is one molecule in a box, at the same cutoff. Structures were converged on r²SCAN+rVV10's own forces, to 0.03 eV/Å unless a doubt says otherwise, by our optimiser, in which a learned potential only chooses the next point. Each energy is then a single point with a search for lower electronic states, magnetic ones included. The values in rev-vdW-DF2 and RPBE are such single points on r²SCAN+rVV10's structures, and not those methods' own minima or saddles. RPBE has no dispersion term, so can put a state that dispersion binds, as it does a large adsorbed molecule, far too high.", "search": "Paths were searched with the potential PET-MAD (PET-MAD-S 1.6, learned from r²SCAN without spin), with D3(BJ) added. From 9 choices of reacting atoms it relaxed 342 poses with the bonds half made, tried to climb from 58 of them to saddles, and drove the bonds from 30 other starts, and found 46 paths, repeats included. The choices were of these sorts: with the molecule's Si brought to an N atom bonded to five Ta, and its N to a Ta atom bonded to five N; over one Ta atom; with the molecule's Si brought to a Ta atom bonded to five N, and its N to a Ta atom bonded to five N; with only the ligand brought to a Ta atom bonded to five N. A second learned potential made 186 further searches for saddles and relaxed 200 poses of the adsorbed gas. The path that is given began as the second potential's proposal. 10 of the lowest paths were then tried in DFT. The record gives one that runs downhill from the gas if there is one, and otherwise the lowest, preferring those without side reactions. Each saddle has a negative curvature in DFT, and was followed down on both sides. A lower path, or another reaction altogether, may exist. Any barrier between the gas and the path's start wasn't searched for in DFT.", "zero_point_terms": "They are harmonic, from the vibrations of 13 atoms at and around the reacting bonds, with all the others held. Each is for r²SCAN+rVV10's own states, and needn't suit a method whose value is between others. None is given for a value whose free molecule isn't wholly among those atoms. ", "warnings": "The optimiser's points go through the program's interface for dynamics, which can warn of a trajectory's energy whenever the search jumps to an unrelated structure. A real change of electronic state at a given structure shows against its single point, and is then listed as a doubt."}, "known_errors": ["This sort of step missed our check against measurements. Against 10 barriers from the gas to the dissociation of H₂, CH₄ and NH₃ on elemental metals, derived from experiments, r²SCAN+rVV10 was off by 0.34 eV on average (55% of their mean size), and too low in 9. Of 24 differences over 0.3 eV between those cases, r²SCAN+rVV10 had the right sign in 24, and was off by 0.26 eV (35%) on average. Most of the references are for a rigid face, where ours relaxes. That of H₂ on Ru is on the way in from the gas, where ours is a later saddle. No precursor was checked.", "In 97 random steps of this kind, searched with one potential, a second search with twice the tries found a path more than 0.1 eV lower, or one with no barrier, in 16, where barriers averaged 0.9 eV. Three slower ones hadn't ended, and neither search can find a mechanism that wasn't among its routes.", "On our structures, mostly of non-metals, VASP's single points repeated 133 of r²SCAN+rVV10's barriers to 0.008 eV on average (1% of their mean size), and 159 reaction energies to 0.012 eV (1%). A finer k-mesh moved such values by under 0.01 eV on average (under 1%), and by 0.17 eV at most.", "This face's energies depend on the slab's thickness. Molecules and reactions weren't tested so. ", "Energies are electronic ones, extrapolated to no smearing, with no zero-point, thermal or entropy terms and no spin–orbit coupling. They hold for this slab and coverage, and the slab's size wasn't varied for this case."], "doubts": ["Some of these results are doubtful; see the notes after them."], "reacting_bonds": {"site_and_mechanism": "over one Ta atom", "bonds_to_break": ["Si97–N111"], "pairs_that_the_search_drew_together": ["Si97–Ta74", "N111–Ta74"]}, "outcome": "One saddle was found on the path.", "values": [{"quantity": "barrier", "definition": "The energy of the saddle less that of the path's start.", "eV": {"r²SCAN+rVV10": 0.39, "rev-vdW-DF2": 0.42, "RPBE": 0.4}, "agreement": "The slab's 2 methods with dispersion span 0.03 eV, or 8% of r²SCAN+rVV10's value.", "zero_point_term_to_add_eV": {"r²SCAN+rVV10": -0.02}}, {"quantity": "saddle's energy from the gas", "definition": "The energy of the saddle less that of the reactants apart. It's negative where the saddle lies below the gas's level.", "eV": {"r²SCAN+rVV10": -1.09, "rev-vdW-DF2": -0.7, "RPBE": 1.15}, "agreement": "The slab's 2 methods with dispersion agree on the sign, and span 0.39 eV, or 36% of r²SCAN+rVV10's value. RPBE, without dispersion, has the opposite sign to r²SCAN+rVV10."}, {"quantity": "reverse barrier", "definition": "The energy of the saddle less that of the path's end.", "eV": {"r²SCAN+rVV10": 0.5, "rev-vdW-DF2": 0.45, "RPBE": 0.47}, "agreement": "The slab's 2 methods with dispersion span 0.05 eV, or 10% of r²SCAN+rVV10's value.", "zero_point_term_to_add_eV": {"r²SCAN+rVV10": -0.01}}, {"quantity": "largest rise", "definition": "Each method's own largest rise from one state to a later one, between the reactants and the products, among the states that it calculated. In r²SCAN+rVV10 it's from the path's start to the saddle.", "eV": {"r²SCAN+rVV10": 0.39, "rev-vdW-DF2": 0.42, "RPBE": 1.15}, "agreement": "The slab's 2 methods with dispersion span 0.03 eV, or 8% of r²SCAN+rVV10's value.", "zero_point_term_to_add_eV": {"r²SCAN+rVV10": -0.02}}, {"quantity": "adsorption energy", "definition": "The energy of the path's start less that of the reactants apart. It's negative where the gas binds, before it reacts. Only places near the reacting sites were searched.", "eV": {"r²SCAN+rVV10": -1.48, "rev-vdW-DF2": -1.12, "RPBE": 0.75}, "agreement": "The slab's 2 methods with dispersion agree on the sign, and span 0.36 eV, or 24% of r²SCAN+rVV10's value. RPBE, without dispersion, has the opposite sign to r²SCAN+rVV10."}, {"quantity": "reaction energy", "definition": "The energy of the path's end less that of the reactants apart. It's negative where the step releases energy. The product is the minimum in which this path ends, and may not be the lowest.", "eV": {"r²SCAN+rVV10": -1.59, "rev-vdW-DF2": -1.15, "RPBE": 0.68}, "agreement": "The slab's 2 methods with dispersion agree on the sign, and span 0.44 eV, or 28% of r²SCAN+rVV10's value. RPBE, without dispersion, has the opposite sign to r²SCAN+rVV10."}, {"quantity": "reaction energy to the lowest product found", "definition": "The same equation's energy, to the lowest product of a separate search over sites and conformers, which a learned potential proposed and DFT relaxed. No path to that product was calculated. This case's series take this value. Its route or site, before it relaxed: with the molecule's Si brought to an N atom bonded to five Ta, and its N to a Ta atom bonded to five N. In it Ta76 is bonded to N111, N87, N88, N92, N91 and N60; N88 is bonded to Ta69, Ta72, Ta73, Ta76 and Ta41; Si97 is bonded to C98, C106, C102 and Ta72; N111 is bonded to C110, C112 and Ta76.", "eV": {"r²SCAN+rVV10": -2.07, "rev-vdW-DF2": -1.71, "RPBE": -0.08}, "agreement": "The slab's 2 methods with dispersion agree on the sign, and span 0.36 eV, or 17% of r²SCAN+rVV10's value. RPBE, without dispersion, has the same sign as r²SCAN+rVV10."}], "notes": ["No rate is given, since the barrier or the vibrations that were calculated don't support one.", "rev-vdW-DF2's values are less sure, since the program warned of the path's start and the saddle (density in vacuum).", "In rev-vdW-DF2 the atoms' moments differ much from r²SCAN+rVV10's in the surface before the step, the path's start, the saddle and the path's end.", "RPBE's values are less sure, since the program warned of the path's start and the saddle (density in vacuum).", "In RPBE the atoms' moments differ much from r²SCAN+rVV10's in the surface before the step, the path's start, the saddle and the path's end."], "states": {"about": "All of these are r²SCAN+rVV10's, unless a key names another method. An atom's number is its place in the cell, and a bonded neighbour is any atom within about 1.3 times the sum of the covalent radii, which at a saddle can be a mere contact. Energies count from the surface before the step, with any arriving gas far away. An imaginary wavenumber is from DFT's curvature along a direction that the optimiser's model gave, so its size is a lower limit. Atoms' moments are Hirshfeld's. Where a molecule has no bound empty level, its LUMO is a state of its box. A d band's centre is taken from 10 eV below the Fermi level to 5 eV above. The dipole is the whole cell's, and is positive where its positive end is on top.", "in_order": [{"state": "the surface before the step", "is": "a minimum", "bonded_neighbours_Å": {"Ta74": "N58 2.12, N90 2.15, N89 2.19, N86 2.20, N85 2.38"}, "bader_charges_e": {"Ta74": 1.82}, "moments_muB": {"cell": 0.12, "Ta74": -0.01}, "work_function_eV": 3.34, "d_band_centres_from_the_fermi_level_eV": {"Ta74": -0.02}, "dipole_e_Å": 0.33}, {"state": "the arriving gas", "is": "a molecule of SiC₅H₁₅N", "lengths_Å": {"Si97–N111": 1.73}, "bonded_neighbours_Å": {"Si97": "N111 1.73, C102 1.87, C98 1.87, C106 1.88", "N111": "C112 1.45, C110 1.45, Si97 1.73"}, "bader_charges_e": {"Si97": 3.02, "N111": -1.51}, "homo_lumo_gap_eV": {"r²SCAN+rVV10": 4.76}}, {"state": "the path's start", "is": "a minimum", "energy_eV": -1.48, "lengths_Å": {"Si97–N111": 1.82, "Si97–Ta74": 3.59, "N111–Ta74": 2.47}, "bonded_neighbours_Å": {"Ta74": "N85 2.18, N86 2.20, N90 2.23, N58 2.24, N89 2.29, N111 2.47", "Si97": "N111 1.82, C106 1.87, C102 1.88, C98 1.88", "N111": "C110 1.48, C112 1.49, Si97 1.82, Ta74 2.47"}, "bader_charges_e": {"Ta74": 1.98, "Si97": 2.98, "N111": -1.45, "sum over the atoms from the gas": -0.03}, "moments_muB": {"cell": -0.8, "Ta74": -0.01, "Si97": 0.0, "N111": 0.0}, "work_function_eV": 2.48, "dipole_e_Å": 1.1, "other_bonds_since_the_reactants": "Ta33–N96, Ta35–N94 and Ta44–N87 parted"}, {"state": "the saddle", "is": "a saddle", "energy_eV": -1.09, "lengths_Å": {"Si97–N111": 1.94, "Si97–Ta74": 3.38, "N111–Ta74": 2.3}, "imaginary_wavenumber_per_cm": 79, "bonded_neighbours_Å": {"Ta74": "N85 2.22, N86 2.24, N89 2.25, N58 2.28, N111 2.30, N90 2.33", "Si97": "C102 1.90, C98 1.92, C106 1.93, N111 1.94, N85 2.09", "N111": "C110 1.48, C112 1.48, Si97 1.94, Ta74 2.30"}, "bader_charges_e": {"Ta74": 1.87, "Si97": 2.95, "N111": -1.38, "sum over the atoms from the gas": -0.01}, "moments_muB": {"cell": -0.83, "Ta74": -0.01, "Si97": 0.0, "N111": 0.0}, "work_function_eV": 3.11, "dipole_e_Å": 0.56, "other_bonds_since_the_reactants": "Ta73–H104 and N85–Si97 formed, and Ta35–N94, Ta42–N85 and Ta44–N87 parted"}, {"state": "the path's end", "is": "a minimum", "energy_eV": -1.59, "lengths_Å": {"Si97–N111": 3.15, "Si97–Ta74": 3.66, "N111–Ta74": 2.12}, "bonded_neighbours_Å": {"Ta74": "N111 2.12, N86 2.24, N89 2.25, N90 2.31, N58 2.34, N85 2.37", "Si97": "N85 1.77, C106 1.87, C102 1.88, C98 1.90", "N111": "C112 1.44, C110 1.44, Ta74 2.12"}, "bader_charges_e": {"Ta74": 1.95, "Si97": 2.98, "N111": -1.19, "sum over the atoms from the gas": 0.14}, "moments_muB": {"cell": -0.83, "Ta74": -0.02, "Si97": 0.0, "N111": 0.0}, "work_function_eV": 2.92, "dipole_e_Å": 0.72, "other_bonds_since_the_reactants": "N85–Si97 formed, and Ta42–N85 and Ta44–N87 parted"}]}, "structures": {"about": "Positions in Å of the reacting groups and the atoms that hold them, with the vacuum along +z. The slab is periodic in its plane, so two bonded atoms may be printed a cell apart. The minima and saddles are r²SCAN+rVV10's.", "the path's start": "N58 10.84 7.56 8.08; Ta73 10.79 4.58 10.19; Ta74 10.80 7.80 10.30; N85 9.38 6.17 10.61; N86 9.24 9.33 10.55; N89 12.44 6.20 10.33; N90 12.40 9.35 10.38; Si97 9.92 6.82 13.64; C98 8.15 7.27 13.24; H99 7.59 6.44 12.79; H100 7.60 7.56 14.14; H101 8.10 8.15 12.58; C102 10.46 5.05 13.30; H103 10.84 4.57 14.21; H104 11.30 5.03 12.59; H105 9.65 4.43 12.91; C106 10.13 7.09 15.48; H107 11.14 6.91 15.84; H108 9.48 6.38 15.99; H109 9.82 8.09 15.81; C110 10.76 9.34 13.21; N111 11.03 7.95 12.75; C112 12.43 7.65 13.14; H113 9.73 9.62 13.00; H114 11.43 10.02 12.67; H115 10.97 9.45 14.27; H116 12.72 6.66 12.80; H117 12.57 7.73 14.22; H118 13.09 8.40 12.68", "the saddle": "N58 10.91 7.58 8.08; Ta73 10.72 4.76 10.25; Ta74 10.74 7.66 10.35; N85 9.28 6.20 11.17; N86 9.25 9.32 10.50; N89 12.45 6.20 10.34; N90 12.38 9.32 10.34; Si97 9.68 6.23 13.23; C98 7.78 5.98 13.42; H99 7.44 5.12 12.83; H100 7.47 5.82 14.45; H101 7.21 6.84 13.04; C102 10.68 4.62 13.10; H103 11.23 4.43 14.03; H104 11.50 4.60 12.36; H105 10.03 3.76 12.93; C106 9.90 6.58 15.12; H107 10.91 6.78 15.48; H108 9.56 5.67 15.62; H109 9.25 7.38 15.47; C110 10.34 8.96 13.24; N111 10.82 7.69 12.65; C112 12.21 7.51 13.14; H113 9.29 9.12 13.01; H114 10.92 9.80 12.82; H115 10.49 8.96 14.32; H116 12.62 6.56 12.81; H117 12.25 7.56 14.23; H118 12.83 8.33 12.76", "the path's end": "N58 10.90 7.59 8.10; Ta73 10.70 4.78 10.24; Ta74 10.77 7.69 10.43; N85 9.18 6.15 11.28; N86 9.24 9.33 10.53; N89 12.45 6.19 10.35; N90 12.40 9.32 10.27; Si97 9.01 5.75 12.99; C98 7.49 4.63 13.16; H99 7.42 3.74 12.52; H100 7.52 4.23 14.18; H101 6.56 5.19 13.06; C102 10.51 4.71 13.48; H103 10.89 5.01 14.46; H104 11.36 4.82 12.80; H105 10.25 3.65 13.52; C106 8.63 7.14 14.18; H107 9.53 7.61 14.57; H108 8.04 6.75 15.01; H109 8.03 7.92 13.70; C110 10.83 9.28 13.05; N111 11.17 7.99 12.50; C112 12.45 7.57 13.00; H113 9.77 9.50 12.93; H114 11.41 10.12 12.57; H115 11.08 9.35 14.12; H116 12.65 6.52 12.80; H117 12.53 7.73 14.09; H118 13.32 8.16 12.57"}, "notes_on_the_results": {"doubts": ["The program warned of the electronic state or energy of the lowest product (changed order, unconfirmed state).", "By the path's start, Ta33–N96 parted too. The equation doesn't show that, and the energies include it.", "At the saddle none of the step's own bonds is clearly forming or breaking: each is either well beyond a bond's length or little changed by the unstable mode, in which H100 moves most. So it's either a very loose saddle or that of another motion on the way, such as a group's turning. Values that rest on it are this path's, and a better path may lie lower.", "The program warned of the electronic state or energy of the path's start (changed order, density in vacuum, unconfirmed state).", "The program warned of the electronic state or energy of the saddle (changed order, density in vacuum, unconfirmed state).", "The program warned of the electronic state or energy of the path's end (changed order, unconfirmed state)."]}, "run_times": ["search for the step's paths with the learned potential PET-MAD and D3(BJ), 2 runs (118 atoms): 4,537 to 6,710 s each on 16 vCPUs (AMD EPYC).", "first guesses at the step's saddles with the learned potential PET-MAD and D3(BJ), 2 runs (118 atoms): 293 to 637 s each on 16 vCPUs (AMD EPYC, Intel Xeon).", "searches for saddles and their ends with a learned potential, and not DFT, 6 runs (118 atoms): 37 to 201 s each on one shared H100.", "turning groups about their bonds, with no energies, 2 runs: 2 to 5 s each on 4 vCPUs (AMD EPYC).", "relaxations with a learned potential, and not DFT, 3 runs (118 atoms): 30 to 52 s each on one shared H100.", "checks of the proposed structures with the learned potential PET-MAD and D3(BJ), 3 runs (118 atoms): 33 to 420 s each on 8 vCPUs (AMD EPYC, Intel Xeon).", "r²SCAN+rVV10 relaxation in our DFT code, with the learned potential PET-MAD choosing the steps (96 atoms): 618 s on 16 vCPUs (AMD EPYC).", "a run of our DFT code that needed more memory (96 atoms): 10,564 s on 16 vCPUs (AMD EPYC).", "r²SCAN+rVV10 single point in our DFT code, with a search for lower electronic states, 16 runs (96 to 118 atoms): 1,639 to 5,303 s each on 32 vCPUs (AMD EPYC, Intel Xeon).", "r²SCAN+rVV10 relaxation of a molecule in our DFT code, with the learned potential PET-MAD choosing the steps (22 atoms): 36 s on 8 vCPUs (AMD EPYC).", "r²SCAN+rVV10 single point of a molecule in our DFT code, with a search for lower electronic states (22 atoms): 35 s on 8 vCPUs (AMD EPYC).", "r²SCAN+rVV10 search for saddles and their ends in our DFT code, with the learned potential PET-MAD choosing the steps, 2 runs (118 atoms): 54,151 to 58,553 s each on 32 vCPUs (AMD EPYC).", "r²SCAN+rVV10 relaxation in our DFT code, with the learned potential PET-MAD choosing the steps, 12 runs (118 atoms): 2,994 to 10,544 s each on 32 vCPUs (AMD EPYC, Intel Xeon).", "search for the lowest product with the learned potential PET-MAD and D3(BJ) (118 atoms): 639 s on 16 vCPUs (AMD EPYC).", "rev-vdW-DF2 single point of a molecule in our DFT code, with a search for lower electronic states (22 atoms): 20 s on 8 vCPUs (AMD EPYC).", "RPBE single point of a molecule in our DFT code, with a search for lower electronic states (22 atoms): 12 s on 8 vCPUs (AMD EPYC).", "rev-vdW-DF2 single point in our DFT code, with a search for lower electronic states, 4 runs (96 to 118 atoms): 356 to 1,030 s each on 32 vCPUs (AMD EPYC, AMD EPYC 9755, Intel Xeon, Intel Xeon 6975P-C).", "RPBE single point in our DFT code, with a search for lower electronic states, 4 runs (96 to 118 atoms): 631 to 2,452 s each on 32 vCPUs (AMD EPYC, AMD EPYC 9755).", "r²SCAN+rVV10 force constants by finite differences in our DFT code, 5 runs (118 atoms): 10,207 to 17,489 s each on 32 vCPUs (AMD EPYC, Intel Xeon, Intel Xeon 6975P-C).", "r²SCAN+rVV10 force constants by finite differences in our DFT code (22 atoms): 260 s on 8 vCPUs (AMD EPYC).", "r²SCAN+rVV10 force constants by finite differences in our DFT code, 2 runs (96 atoms): 2,575 to 6,905 s each on 16 vCPUs (Intel Xeon).", "rev-vdW-DF2 single points on 3 structures in our DFT code, with a search for lower electronic states (118 atoms): 2,976 s on 32 vCPUs (Intel Xeon Platinum 8488C).", "RPBE single points on 3 structures in our DFT code, with a search for lower electronic states (118 atoms): 4,132 s on 32 vCPUs (Intel Xeon 6975P-C)."]}